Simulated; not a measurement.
{"formula": "Ca2Pd", "space_group": "Pnma", "property": "relaxed structure and formation energy", "method": {"name": "r²SCAN", "program": "dft", "known_error": "On alloys and other crystals with few anions or none in our tests, it missed measured formation enthalpies by 0.05 eV per atom and volumes by 1.5% on average. Its competing phases and elements may have used any of our builds. Put on one zero, their energies agreed within 0.13 meV per atom in nine of ten, but about one magnetic run in fifty ended in another state."}, "notes": ["A learned potential took the relaxation's first steps, and DFT finished it. No distortion of lower symmetry was looked for, except any that an order of spins or orbitals brings, so the crystal may be unstable against one.", "The hull is built from a list of measured and predicted phases of these elements, in the same method. Most of those were relaxed by a learned potential and then loosely by DFT, which in a few left the potential's cell as it was.", "In our tests the cohesive energies of 22 transition metals missed by 0.4 eV per atom on average, and a compound carries its elements' errors in proportion.", "The states at the Fermi level are averaged over about 0.1 eV.", "A label such as Ca1 counts that element's sites, in the structure's order.", "The formation energy is relative to fcc Ca and fcc Pd (ferromagnetic in r²SCAN, unlike the real metal; the moments lower that metal by about 10 meV per Pd atom)."], "values": {"formation_energy_eV_per_atom": -0.514, "energy_above_hull_meV_per_atom": 28, "cohesive_energy_eV_per_atom": 3.27, "band_gap_eV": 0.0, "states_at_fermi_level_per_eV_per_atom": 0.47, "unenhanced_sommerfeld_coefficient_mJ_per_K2_per_mol_of_atoms": 1.1, "density_g_per_cm3": 3.81, "volume_Å3_per_atom": 27.11, "magnetic_order": "none", "dimensions_of_bonding": 3, "is_polar": false, "nearest_neighbours_Å": {"Ca–Pd": 2.95}, "neighbours": {"Ca1": "5 Pd (2 at 3.17, 1 at 3.24 and 2 at 3.45 Å) and 8 Ca at 3.55 to 3.85 Å", "Ca2": "4 Pd (2 at 2.95, 1 at 3.00 and 1 at 3.07 Å) and 8 Ca at 3.47 to 3.83 Å [distorted cuboctahedron]", "Pd": "9 Ca at 2.95 to 3.45 Å"}, "lowest_mixture_of_other_formulas": [{"formula": "Ca7Pd3", "space_group": "Pnma", "share_of_atoms": 0.667, "formation_energy_eV_per_atom": -0.503, "structure_is_by_analogy": true}, {"formula": "Ca3Pd2", "space_group": "R-3", "share_of_atoms": 0.333, "formation_energy_eV_per_atom": -0.621, "structure_is_from": "the Materials Project"}], "energy_above_that_mixture_meV_per_atom": 28}, "structure": {"cell": {"a": 7.784, "b": 4.526, "c": 9.234}, "sites": [["Ca", "4c", 0.0212, 0.25, 0.1677], ["Ca", "4c", 0.1484, 0.25, 0.5683], ["Pd", "4c", 0.2587, 0.25, 0.8791]], "relaxed_in": "r²SCAN", "before_relaxation": {"source": "a calculated one from the Alexandria database", "space_group": "Pnma", "cell": {"a": 7.815, "b": 4.564, "c": 9.225}, "sites": [["Ca", "4c", 0.023, 0.25, 0.1678], ["Ca", "4c", 0.1478, 0.25, 0.5679], ["Pd", "4c", 0.2586, 0.25, 0.8785]]}}, "notes_on_the_results": {"notes": ["Learned potentials relaxed some other structures of this formula and put them higher, and DFT didn't calculate them, so one may still be lower. The nearest are in space groups I4/mmm and Fd-3m, and are estimated to lie about 35 and 80 meV per atom higher.", "The relaxed crystal is itself among the listed phases, one built by analogy with a form of Sr₂Pd.", "No lower state came from starting with parallel or opposed spins."]}, "run_times": {"relaxation_and_ground_state": ["The learned potential PET-MAD, first guess at the structure, which DFT may not use (12 atoms): 9 s on 4 vCPUs (AMD EPYC).", "r²SCAN single point, 8 runs (12 atoms): from 12 s (108 k-points, light settings) to 2.0 min (108 k-points, spin-polarised, light settings) on 4 vCPUs (Intel Xeon), summing to 7.8 min.", "r²SCAN single point, 3 runs (12 atoms): from 10 s (280 k-points) to 31 s (108 k-points, spin-polarised, light settings) on 16 vCPUs, summing to 52 s.", "r²SCAN relaxation (12 atoms, 126 k-points, 4 steps): 13 s on 16 vCPUs (Intel Xeon).", "r²SCAN single point with band energies (12 atoms, 144 k-points, bands at 137 k-points): 10 s on 16 vCPUs (AMD EPYC).", "Together these used 52 vCPU-minutes."]}}